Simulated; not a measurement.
{"formula": "Ti4PdC2", "space_group": "Cmcm", "property": "plasma frequency and Fermi velocity", "method": {"name": "r²SCAN", "program": "The DFT code and BoltzTraP2 26.3.1", "known_error": "In our tests on 28 metals, its plasma frequencies missed the measured ones by 13% in the median and were mostly too high, most of all in the magnets Fe and FeSn, at 1.7 and 2.6 times the measured."}, "notes": ["BoltzTraP2 interpolated the bands from 574 irreducible k-points. The sums over the Fermi surface are at 300 K, without spin–orbit coupling. The plasma frequency is Drude's, unscreened. All electrons are taken to have one mean free path λ, which isn't calculated. Correlations that make electrons heavier are left out."], "values": {"plasma_frequency_eV": 3.16, "rms_fermi_velocity_1e5_m_per_s": 3.13, "resistivity_times_mean_free_path_1e-16_ohm_m2": 16.4, "lowest_plasma_frequency_eV": 1.81, "highest_plasma_frequency_eV": 4.61, "resistivity_times_mean_free_path_along_best_axis_1e-16_ohm_m2": 8.22, "resistivity_times_mean_free_path_along_worst_axis_1e-16_ohm_m2": 40.1}, "structure": {"cell": {"a": 3.107, "b": 10.494, "c": 11.19}, "sites": [["Ti", "4a", 0, 0, 0], ["Ti", "4c", 0, 0.4214, 0.25], ["Ti", "8f", 0, 0.2622, 0.6046], ["Pd", "4c", 0, 0.1097, 0.25], ["C", "8f", 0, 0.3652, 0.0593]], "relaxed_in": "r²SCAN", "starting_structure": "a calculated one from the Alexandria database"}, "ground_state": {"method": "r²SCAN", "program": "dft", "energy_above_hull_meV_per_atom": 52, "magnetic_order": "none"}, "notes_on_the_results": {"notes": ["The plasma frequency is 4.61 eV along a, 2.32 along b and 1.81 along c, with a root mean square of 3.16. On their own k-mesh, these sums have 0.51 states per eV and atom at the Fermi level.", "The resistivity times λ is 8.22 × 10⁻¹⁶ Ω m² along a, 27.2 along b and 40.1 along c, with a harmonic mean of 16.4."]}, "run_times": {"this_property": ["r²SCAN single point with band energies, 5 runs (14 atoms, 324 k-points): from 14 s (bands at 96 k-points) to 38 s (bands at 574 k-points) on 16 vCPUs (AMD EPYC), summing to 2.1 min.", "BoltzTraP2, band interpolation and Boltzmann transport, 3 runs (14 atoms, 9 bands): from 3 s (96 irreducible k-points) to 4 s (574 irreducible k-points) on 4 vCPUs (AMD EPYC), summing to 11 s.", "Together these used 34 vCPU-minutes."]}}